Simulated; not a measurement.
{"formula": "CuVO3", "space_group": "Im-3", "property": "surface energy and work function", "of": {"face": "(1 1 0)", "terminations": ["half a plane of O, with O at 0.34 Å beneath it as cut", "half a plane of O, with 2 O at 0.60 Å and Cu2V2O2 at 1.61 Å beneath it as cut"]}, "method": {"name": "r²SCAN on a slab", "program": "dft"}, "notes": ["The cut leaves half of one plane on each side, and a face that ends in a whole plane can have very different values.", "The cut breaks 16.3 Cu–O (1.95 to 2.56 Å) and 10.9 V–O (1.90 Å) bonds per nm², besides 5.4 Cu–O (2.69 Å) contacts, for the two new faces together.", "The slab's two sides differ, so its energy and stress are their means, and any pair of numbers is in the order of the terminations.", "The slab is bare and stoichiometric. A learned potential (PET-OMat) chose its cut and starting positions, from which r²SCAN relaxed it, with its middle held.", "The remaining notes are on the crystal's structure and ground state.", "A real form can lie above another if it is made at high pressure or temperature. DFT can also misrank two forms, as r²SCAN puts rutile above anatase, and hcp Co above bcc.", "r²SCAN binds monovalent Cu in oxides too weakly against divalent Cu and the metal, by about 0.1 eV for each Cu atom in our test against measurement. So it makes Cu₂O unstable against CuO and Cu, though the real one is stable.", "Without a U, r²SCAN can turn an insulating oxide or halide with moments into a metal.", "r²SCAN can give a metal moments that are too large, or that the real one lacks, and can choose the wrong order."], "caution": "Some of these results are doubtful; see the notes after them.", "structure": {"cell": {"a": 7.217}, "sites": [["Cu", "2a", 0, 0, 0], ["Cu", "6b", 0, 0.5, 0.5], ["V", "8c", 0.25, 0.25, 0.25], ["O", "24g", 0, 0.1847, 0.3023]], "relaxed_in": "r²SCAN", "starting_structure": "a calculated one from the Materials Project", "slab": {"atoms": 60, "thickness_A": 15.3, "surface_cell": {"a": 6.25, "b": 6.25, "gamma": 109.5}}}, "values": {"mean_surface_energy_J_per_m2": null, "work_function_eV": null}, "ground_state": {"method": "r²SCAN", "program": "dft", "energy_above_hull_meV_per_atom": 76, "magnetic_order": "ferrimagnetic"}, "notes_on_the_results": {"notes": ["More than 3.5 Å below the face, neighbouring atoms move 1.1 Å against each other as the slab relaxes, so it may no longer be a piece of this crystal. So its figures are unreliable, and none is given as a value.", "The remaining notes are on the crystal's structure and ground state.", "The crystal lies 76 meV per atom above another structure of this formula, one from the Materials Project in space group R-3."], "on_the_method": {"known_error": "None applies, since it gives no value."}}, "run_times": {"this_property": ["The learned potential PET-OMat, first guess at the structure, which DFT may not use (20 atoms): 9 s on 4 vCPUs (Intel Xeon).", "The learned potential PET-OMat, screening and relaxations of candidate slabs, 4 runs: from 87 s (at most 96 atoms, 1 face) to 5.3 min (at most 140 atoms, 5 faces) on 16 vCPUs, summing to 13 min.", "r²SCAN relaxation in a fixed cell, 5 runs (spin-polarised, cell with vacuum): from 9.9 min (60 atoms, 36 k-points, 10 steps) to 17 min (60 atoms, 36 k-points, 12 steps) on 16 vCPUs, summing to 72 min.", "r²SCAN single point, 3 runs (spin-polarised, cell with vacuum): from 6.4 min (80 atoms, 54 k-points) to 8.8 min (100 atoms, 36 k-points) on 32 vCPUs (AMD EPYC), summing to 22 min.", "r²SCAN single point, 5 runs (spin-polarised): from 2.1 min (20 atoms, 1,053 k-points) to 9.2 min (60 atoms, 81 k-points, cell with vacuum) on 16 vCPUs (AMD EPYC), summing to 29 min.", "Together these used 42 vCPU-hours.", "These runs were for 5 cuts of its faces together."]}}